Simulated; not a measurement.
{"formula": "BS", "space_group": "R-3m", "property": "lattice thermal conductivity", "of": {"temperature_K": 600}, "method": {"name": "the phonons' Boltzmann equation with three-phonon, four-phonon and isotope scattering, and wave-like tunnelling between branches, on forces from r²SCAN+rVV10", "program": "The DFT code, phono3py 4.13 and FourPhonon 1.3, with our own scripts for the force constants", "known_error": "In our test of r²SCAN+rVV10 near 300 K on 14 crystals of layers or chains, and none of molecules, it was typically a factor of 1.4 from the measured value, and mostly too high."}, "notes": ["The conductivity is a mean over directions, for the perfect lattice as it is at 0 K, whether or not that survives to this temperature.", "The force constants were fitted to the forces in 108 randomly displaced supercells, with Born charges found by perturbation theory with r²SCAN.", "The strongest bonds set the cubic forces' share, which says little of a loosely held atom.", "The carriers' medians are weighted by the heat that each mode carries, and that of the free path needn't be the product of the other two. These medians follow whichever modes still carry the heat, so more scattering can raise them.", "Branches are counted from the lowest at each wavevector.", "The phonons' mesh has 3,969 wavevectors, and a listed mode's share of the heat is that of all its equivalent wavevectors together. The modes nearest Γ also stand for the longer waves that the mesh misses, so their shares, and those of the lowest frequencies, depend on the mesh.", "The grains' walls are taken to scatter every phonon.", "Wavevectors q are in the reciprocal axes of the conventional cell.", "The remaining notes are on the crystal's structure and ground state.", "The gap in r²SCAN+rVV10 is typically 20 to 30% too narrow, by our tests."], "caution": "Some of these results are doubtful; see the notes after them.", "values": {"conductivity_W_per_m_K": 64, "conductivity_by_axis_W_per_m_K": null, "isotopically_pure_conductivity_W_per_m_K": 67, "conductivity_in_100_nm_grains_W_per_m_K": 33, "frequency_below_which_heat_is_carried_in_100_nm_grains_cm-1": {"50%": 190, "90%": 326}, "percent_of_heat_by_the_lowest_three_branches_in_100_nm_grains": 81, "lattice_thermal_diffusivity_mm2_per_s": 24, "isochoric_heat_capacity_MJ_per_m3_K": 2.63, "heat_carriers": {"median_free_path_nm": 100, "median_speed_km_per_s": 5.4, "median_lifetime_ps": 16, "percent_of_heat_capacity_that_carries_half_the_heat": 3.1}, "frequency_below_which_heat_is_carried_cm-1": {"50%": 167, "90%": 291}, "percent_of_heat_by_frequency_cm-1": {"0 to 50": 6, "50 to 100": 16, "100 to 150": 23, "150 to 200": 23, "200 to 250": 15, "250 to 300": 8, "300 to 350": 5, "over 350": 4}, "percent_of_heat_by_branch": {"1": 27, "2": 28, "3": 33, "4": 4, "5": 5, "6": 2, "7 to 12": 1}, "modes_that_carry_the_most_heat": [{"branch": 3, "at": "q = (1/21, 0, 0)", "equivalent_wavevectors": 6, "frequency_cm-1": 67, "speed_km_per_s": 11, "lifetime_ps": 28, "percent_of_heat": 1.2}, {"branch": 3, "at": "q = (0, 1/21, 1/3)", "equivalent_wavevectors": 6, "frequency_cm-1": 68, "speed_km_per_s": 11, "lifetime_ps": 33, "percent_of_heat": 1.2}, {"branch": 2, "at": "q = (1/21, 0, 0)", "equivalent_wavevectors": 6, "frequency_cm-1": 43, "speed_km_per_s": 7.0, "lifetime_ps": 61, "percent_of_heat": 1.1}, {"branch": 3, "at": "q = (1/21, 0, 1/3)", "equivalent_wavevectors": 6, "frequency_cm-1": 68, "speed_km_per_s": 11, "lifetime_ps": 30, "percent_of_heat": 1.1}, {"branch": 3, "at": "q = (0, 1/21, 2/3)", "equivalent_wavevectors": 6, "frequency_cm-1": 70, "speed_km_per_s": 10, "lifetime_ps": 33, "percent_of_heat": 0.8}, {"branch": 2, "at": "q = (1/21, 0, 1/3)", "equivalent_wavevectors": 6, "frequency_cm-1": 44, "speed_km_per_s": 6.8, "lifetime_ps": 56, "percent_of_heat": 0.8}, {"branch": 3, "at": "q = (1/21, 0, 2/3)", "equivalent_wavevectors": 6, "frequency_cm-1": 70, "speed_km_per_s": 10, "lifetime_ps": 29, "percent_of_heat": 0.8}, {"branch": 3, "at": "q = (1/21, 1/21, 1/3)", "equivalent_wavevectors": 12, "frequency_cm-1": 114, "speed_km_per_s": 10, "lifetime_ps": 15, "percent_of_heat": 0.7}], "heat_capacity_weighted_anharmonic_linewidth_percent_of_frequency": 0.67, "cubic_forces_at_classical_thermal_displacements_percent_of_harmonic": 16, "four_phonon_percent_of_heat_carrying_phonons_scattering": 6, "tunnelling_percent_of_conductivity": 0}, "structure": {"cell": {"a": 3.05, "c": 20.446}, "sites": [["B", "6c", 0, 0, 0.0415], ["S", "6c", 0, 0, 0.251]], "relaxed_in": "r²SCAN+rVV10", "starting_structure": "a calculated one from the Open Quantum Materials Database"}, "ground_state": {"method": "r²SCAN+rVV10", "program": "dft", "energy_above_hull_meV_per_atom": 0, "magnetic_order": "none"}, "notes_on_the_results": {"notes": ["The values by direction aren't settled, since the mesh of phonons is too coarse for them.", "The conductivity would be 7% higher without four-phonon scattering, and 10% lower in the relaxation-time approximation.", "Our own correction for the longest sound waves, which phono3py's mesh samples poorly, gives 4% of the conductivity.", "By the fitted force constants, the lowest optical mode at Γ is 211 cm⁻¹, moving the atoms mostly perpendicular to c, with 84% of its kinetic energy on S and 16% on B; and the lowest mode of the waves that double the cell, at q = (0, 0, 3/2), is 34 cm⁻¹, moving the atoms mostly perpendicular to c, with 75% of its kinetic energy on S and 25% on B. Under 40 cm⁻¹ the fit can be off by tens of cm⁻¹, and can hide a weak instability. A mode can be low because its atoms are heavy, so these shares needn't show which atom is held most loosely.", "A separate calculation of its harmonic spectrum, by frozen waves, found no imaginary mode at its own wavevectors.", "The remaining notes are on the crystal's structure and ground state.", "The crystal's relaxation began in space group C2/m with 4 atoms in the primitive cell, and ended within 0.03 Å of the higher symmetry of space group R-3m."]}, "run_times": {"this_property": ["Drawing of randomly displaced supercells: 1 s on 4 vCPUs (Intel Xeon).", "r²SCAN+rVV10 single point, 30 runs: from 4 s (28 atoms, 18 k-points) to 8 s (32 atoms, 36 k-points) on 16 vCPUs, summing to 2.8 min.", "r²SCAN+rVV10 single point, 82 runs: from 4 s (20 atoms, 18 k-points) to 10 s (32 atoms, 12 k-points) on 4 vCPUs (AMD EPYC), summing to 8.5 min.", "r²SCAN DFPT permittivity and Born charges with their ground state (4 atoms, 200 k-points, further k-points of its own for the field's response): 6 s on 4 vCPUs (AMD EPYC).", "phono3py and FourPhonon, phonon Boltzmann transport with three-phonon scattering and randomly sampled four-phonon processes, after a fit of force constants to given forces (4 atoms, 3,969 three-phonon q-points): 5.3 min on 16 vCPUs (AMD EPYC).", "Together these used 2.7 vCPU-hours."]}}